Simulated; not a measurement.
{"series": "The resistivity of foreign atoms on the Al site of AuAl2", "what_changes": "the foreign element", "about": "These values are gathered from the members' own records, and the series may have further members that aren't given here. A pair of members is compared in the methods that have both. The methods disagree on it if two put it in opposite orders, each by more than any stated margin, and it's otherwise too close to tell if one is within that margin. Signs are counted likewise. A percentage is null where the mean size is within the margin. Agreement between methods doesn't show that they're right.", "quantities": [{"quantity": "the added resistivity in the dilute limit, in µΩ·cm per at.%, as a mean over directions", "methods_and_checks": ["The cold residual resistivity of a lone relaxed defect, by plane-wave PAW DFT, with no spin–orbit coupling. This method passed its lab check on elemental metals. The main method differed from the measured residual resistivities of 67 solutes and vacancies, in 12 elemental metals, by 30% on average, where our limit for passing is 35%. The 6 vacancies were off by a factor of 1.6 on average (5 too high), and the 12 solutes in cobalt by a factor of 1.6 on average (11 too low). The worst was a magnetic solute, too low by a factor of 4.9 in r²SCAN, but within a quarter in three other functionals. The main method differed from 6 less certain values, among them Ru's only two, by a factor of 2.3 on average. We found no measurement for Rh, Ir or a compound."], "members": [{"member": "C", "note": "Spin–orbit coupling, which these values lack, raises the small cell's by 26%. In r²SCAN it's only metastable, since the same atoms are 1.89 eV lower as a pair: C at a vacancy of Au, near Au on the Al site.", "r²SCAN": 4.98, "PBEsol": 5.15, "RPBE": 5.58, "LAK": 5.02}, {"member": "N bound to a vacancy on the Al site", "note": "Spin–orbit coupling, which these values lack, raises the small cell's by 23%. In r²SCAN it's only metastable, since the same atoms are 0.71 eV lower as a pair: N at a vacancy of Au, near Au on the Al site.", "r²SCAN": 22.9, "PBEsol": 22.1, "RPBE": 22.0, "LAK": 23.0}, {"member": "O beside a vacancy on the Al site", "note": "A host atom has moved 0.86 Å from its site, so the name says only how the defect began, and the method is less reliable for it. Spin–orbit coupling, which these values lack, raises the small cell's by 25%. In r²SCAN it's only metastable, since the same atoms are 1.08 eV lower as a pair: O at a vacancy of Au, near Au on the Al site.", "r²SCAN": 18.0, "PBEsol": 17.4, "RPBE": 17.3, "LAK": 18.1}, {"member": "Cl", "note": "Spin–orbit coupling, which these values lack, raises the small cell's by 26%.", "r²SCAN": 15.7, "PBEsol": 15.7, "RPBE": 15.9, "LAK": 15.8}], "agreement": {"margin": 0.1, "all methods": {"on_each_member's_sign": {"agree": 4, "disagree": 0}, "on_each_pair's_order": {"agree": 6, "disagree": 0}}, "PBEsol against r²SCAN": {"on_each_member's_sign": {"agree": 4, "disagree": 0}, "on_each_pair's_order": {"agree": 6, "disagree": 0}, "mean_difference": -0.307, "mean_absolute_difference_as_percent_of_the_mean_size": 2.5, "mean_absolute_difference_in_changes_between_members_as_percent_of_their_mean_size": 6.3}, "RPBE against r²SCAN": {"on_each_member's_sign": {"agree": 4, "disagree": 0}, "on_each_pair's_order": {"agree": 6, "disagree": 0}, "mean_difference": -0.2, "mean_absolute_difference_as_percent_of_the_mean_size": 3.9, "mean_absolute_difference_in_changes_between_members_as_percent_of_their_mean_size": 9.6}, "LAK against r²SCAN": {"on_each_member's_sign": {"agree": 4, "disagree": 0}, "on_each_pair's_order": {"agree": 6, "disagree": 0}, "mean_difference": 0.085, "mean_absolute_difference_as_percent_of_the_mean_size": 0.6, "mean_absolute_difference_in_changes_between_members_as_percent_of_their_mean_size": 0.3}}}]}